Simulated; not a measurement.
{"film": "amorphous GeO₂", "guest": "Mo", "charge": "0", "method": "Plane-wave PAW DFT in our DFT code, at Γ, in fixed periodic cells with one added atom of the guest. Many starts were proposed by a learned potential, and r²SCAN found every structure here, with a cutoff of 330 eV, coarse grids and a held total spin. Energies are single points at those structures, with a free spin and the program's search for lower electronic states, in r²SCAN, r²SCAN+rVV10 and PBEsol at 570 eV, and in HSE06 and DD-PBE0 at 510 eV. (The cutoffs are smooth, and the program's warnings quote their upper ends, 10% higher.) Another method may prefer another site, spin or path than r²SCAN's. DD-PBE0 is PBE0 with 1/ε∞ of exact exchange, here 0.4. A full shell with a wide gap was tested for a magnetic state only in r²SCAN. There is no spin–orbit coupling, and no thermal or zero-point term. A cell's highest filled and lowest empty Kohn–Sham levels are given where they lie at the guest, shifted for its images, which can put them outside the gap.", "cells": "The film is modelled by 6 periodic cells, with no surface, which were chosen from 11 for a low energy and a wide gap. First the learned potential PET-MAD-S 1.6 quenched them from the melt at a median rate of about 60 K/ps, with springs to keep hot anions from pairing. r²SCAN, in an earlier build of our DFT code, then aged each by keeping whichever of over 100 local disturbances lowered it, and r²SCAN+rVV10 relaxed it to zero stress. This record uses 2 of them.", "check_against_measurements": "This film and charge haven't been checked. In the method's main check, which it missed, singly charged ions' barriers in SiO₂ and As₂Se₃ were about a quarter too low. Six looser comparisons were from 56% too low to 31% too high, and four disputed or doubtful measurements were missed by factors of 2 to 9.", "known_errors": "Cells' barriers scatter by a median 21% of their mean. A missed chain leaves a barrier too high, and a missed site too low. Searched twice as hard from another seed, 11 barriers under 2.8 eV moved by a mean of 7% (37% at worst). Higher ones are usually too high: 11 moved by a mean of 12% (39% at worst), mostly downwards. The RPA, at r²SCAN's structures, differed from 113 full shells' barriers by a mean of 4%, and VASP's r²SCAN from 14 barriers by 1%. In cells four times as large, 9 barriers at charge +1 moved by a mean of 1.4%, and 3 other saddles weren't found again. Real films have rarer and deeper traps, and other defects, than a few small cells do.", "film_alone": {"atoms_in_a_cell": {"Ge": 36, "O": 72}, "density_g_per_cm3": 3.45, "r²SCAN_permittivity_at_Γ_as_a_median_of_three_cells": {"static": 5.12, "optical": 2.5}, "gap_at_Γ_eV": {"r²SCAN": 4.08, "r²SCAN+rVV10": 4.04, "PBEsol": 3.39, "HSE06": 5.33, "DD-PBE0": 7.73}}, "definitions": "A cell's barrier is the highest top on the lowest chain of hops found that takes the guest from its lowest site to a site at least 10 Å away, and counts from the lowest site. The search, in r²SCAN, pulled the guest from the low sites in many directions, ran elastic bands between some of them, converged the saddles that mattered, and relaxed to both sides of each. The other methods were run only at the first site and r²SCAN's one or two highest tops, so they can miss their own highest. It's that atom's own barrier, with no field and no other defect. The charge is the whole cell's, and the barrier has no correction for its images. The film's strain energy is that of its atoms as they stand, with the guest taken away, over the untouched film. Its lasting change compares the last site with the first, each emptied and relaxed. Two of the film's atoms count as bonded up to 0.33 Å over their covalent radii's sum, unless both are Si, Ge, B or P and they share two or more N, O or C neighbours. A bond is listed as broken or made only if their distance also changes by over 0.5 Å, and a metal's contacts with metals, Si or Ge aren't listed.", "this_charge's_mean_energy_over_the_stablest_at_mid-gap_eV": {"HSE06": 1.14}, "mean_barrier_eV": {"r²SCAN": 4.13, "r²SCAN+rVV10": 4.08, "PBEsol": 3.76, "HSE06": 4.35, "DD-PBE0": 4.72}, "methods_spread_percent_of_r²SCAN's": 23, "methods_agree_on_the_cells'_order": true, "rates": {"about": "log₁₀ of the rate a second of such a move, from each method's mean barrier, with an assumed prefactor of 10¹³ a second, no field, and the film and the charge unchanged. An error of 0.2 eV is 1.5 powers of ten at 400 °C.", "100 °C": {"r²SCAN": -42.8, "r²SCAN+rVV10": -42.1, "PBEsol": -37.8, "HSE06": -45.8, "DD-PBE0": -50.7, "r²SCAN's_slowest_and_fastest_cells": [-45.0, -40.6]}, "400 °C": {"r²SCAN": -17.9, "r²SCAN+rVV10": -17.5, "PBEsol": -15.2, "HSE06": -19.6, "DD-PBE0": -22.3, "r²SCAN's_slowest_and_fastest_cells": [-19.2, -16.7]}}, "by_cell": {"cell 1": {"search": "1017 pulls (474 of them drawing together atoms of the film that had lost a bond) and 28 bands met 756 sites and 38 converged saddles, in 58,514 force calls, of which the last 15,156 gained little or nothing.", "barrier_eV": {"r²SCAN": 4.3, "r²SCAN+rVV10": 4.21, "PBEsol": 3.83, "HSE06": 4.6, "DD-PBE0": 4.98}, "r²SCAN": {"lowest_site": {"film's_bonds_changed": {"broken": {"Ge–O": 5}, "made": {"Ge–O": 2}}, "neighbours_Å": "O 1.89, O 1.89, O 1.95, O 1.97, O 2.19", "guest's_Bader_charge_e": 2.29, "cell's_moment_μB": 2.0, "guest's_Hirshfeld_moment_μB": 1.55, "highest_filled_level": {"over_the_film's_valence_edge_eV": 3.05, "share_on_the_guest": 0.61}, "film's_strain_energy_eV": 11.69, "atoms_within_3.6_Å_of_the_guest_xyz": "O -1.83 0.32 -0.33; O 0.58 -0.81 1.60; O 1.38 0.26 -1.35; O 0.09 1.83 0.72; O 0.02 -1.82 -1.21; Ge 2.10 -0.40 2.42; Ge 0.65 2.23 2.29; Ge -1.59 -2.44 -1.51; Ge 1.56 -1.51 -2.47; Ge 2.43 1.67 -1.52; Ge -3.30 0.70 0.58; O -2.41 -2.54 0.02"}, "highest_top": {"distance_from_the_lowest_site_Å": 8.8, "film's_bonds_changed_since_then": {"broken": {"Ge–O": 9}, "made": {"Ge–O": 10}}, "neighbours_Å": "O 1.91, O 2.00, O 2.03, O 2.08, O 2.38, O 2.38", "guest's_Bader_charge_e": 2.27, "cell's_moment_μB": 2.0, "guest's_Hirshfeld_moment_μB": 1.64, "highest_filled_level": {"over_the_film's_valence_edge_eV": 1.89, "share_on_the_guest": 0.58}, "lowest_empty_level": {"over_the_film's_valence_edge_eV": 3.66, "share_on_the_guest": 0.51}, "film's_strain_energy_eV": 14.91}, "hops": [{"top_is": "the highest point of a pull or a band, as no saddle converged", "neighbours_at_the_top_Å": "O 1.78, O 1.90, O 2.02, O 2.13, O 2.77", "neighbours_there_Å": "O 1.83, O 1.88, O 1.91, O 2.30, O 2.32", "guest_moves_Å": 3.3, "film's_largest_move_Å": 3.0, "lesser_sites_passed": 6}, {"top_is": "the highest point of a pull or a band, as no saddle converged", "neighbours_at_the_top_Å": "O 1.90, O 1.90, O 1.95, O 1.99, O 2.52", "neighbours_there_Å": "O 1.88, O 2.03, O 2.03, O 2.05, O 2.19, O 2.25", "guest_moves_Å": 4.3, "film's_largest_move_Å": 5.0, "lesser_sites_passed": 23}, {"top_is": "the highest point of a pull or a band, as no saddle converged", "neighbours_at_the_top_Å": "O 1.87, O 2.09, O 2.09, O 2.09, O 2.12, O 2.30", "neighbours_there_Å": "O 1.86, O 1.91, O 2.09, O 2.13, O 2.22, O 2.30", "guest_moves_Å": 0.1, "film's_largest_move_Å": 1.5, "lesser_sites_passed": 5}, {"top_is": "the highest point of a pull or a band, as no saddle converged", "neighbours_at_the_top_Å": "O 1.91, O 1.94, O 2.11, O 2.29, O 2.48", "neighbours_there_Å": "O 1.88, O 1.92, O 2.12, O 2.12, Ge 2.52", "guest_moves_Å": 0.7, "film's_largest_move_Å": 5.4, "lesser_sites_passed": 5}, {"neighbours_at_the_top_Å": "O 1.96, O 2.04, O 2.13, O 2.24, O 2.27", "neighbours_there_Å": "O 1.82, O 1.90, O 2.04, O 2.12, O 2.17", "guest_moves_Å": 3.2, "film's_largest_move_Å": 1.8, "lesser_sites_passed": 12}, {"top_is": "the highest point of a pull or a band, as no saddle converged", "neighbours_at_the_top_Å": "O 1.91, O 2.00, O 2.03, O 2.08, O 2.38, O 2.38", "neighbours_there_Å": "O 1.68, O 1.90, O 2.05, O 2.39", "guest_moves_Å": 4.4, "film's_largest_move_Å": 3.4, "lesser_sites_passed": 6}], "film's_bonds_changed_at_the_end": {"broken": {"Ge–O": 10}, "made": {"Ge–O": 11}}, "lasting_change_in_the_film_eV": 1.38}}, "cell 2": {"search": "612 pulls (250 of them drawing together atoms of the film that had lost a bond) and 22 bands met 443 sites and 22 converged saddles, in 32,796 force calls, of which the last 6,381 gained little or nothing.", "barrier_eV": {"r²SCAN": 3.97, "r²SCAN+rVV10": 3.95, "PBEsol": 3.69, "HSE06": 4.09, "DD-PBE0": 4.45}, "r²SCAN": {"lowest_site": {"film's_bonds_changed": {"broken": {"Ge–O": 2}}, "neighbours_Å": "O 1.87, O 1.93, O 2.10, O 2.13, O 2.14, O 2.17", "guest's_Bader_charge_e": 2.32, "cell's_moment_μB": 2.0, "guest's_Hirshfeld_moment_μB": 1.58, "highest_filled_level": {"over_the_film's_valence_edge_eV": 2.51, "share_on_the_guest": 0.6}, "lowest_empty_level": {"over_the_film's_valence_edge_eV": 4.12, "share_on_the_guest": 0.57}, "film's_strain_energy_eV": 11.42}, "highest_top": {"distance_from_the_lowest_site_Å": 8.6, "film's_bonds_changed_since_then": {"broken": {"Ge–O": 3}, "made": {"Ge–O": 4}}, "neighbours_Å": "O 1.65, O 2.06, O 2.08, O 2.25", "guest's_Bader_charge_e": 2.1, "cell's_moment_μB": 2.0, "guest's_Hirshfeld_moment_μB": 1.75, "film's_strain_energy_eV": 12.73}, "hops": [{"top_is": "the highest point of a pull or a band, as no saddle converged", "neighbours_at_the_top_Å": "O 1.81, O 1.88, O 2.02, O 2.05, O 2.23", "neighbours_there_Å": "O 1.85, O 1.94, O 2.04, O 2.14, O 2.31, Ge 2.52", "guest_moves_Å": 1.5, "film's_largest_move_Å": 2.5}, {"neighbours_at_the_top_Å": "O 1.89, O 2.10, O 2.15, O 2.21, O 2.26", "neighbours_there_Å": "O 1.91, O 2.00, O 2.19, O 2.23, O 2.27, O 2.40, Ge 2.52", "guest_moves_Å": 1.7, "film's_largest_move_Å": 1.5, "lesser_sites_passed": 4}, {"top_is": "the highest point of a pull or a band, as no saddle converged", "neighbours_at_the_top_Å": "O 1.91, O 2.03, O 2.10, O 2.11, O 2.16, Ge 2.60", "neighbours_there_Å": "O 1.87, O 1.90, O 1.94, O 2.01, O 2.32", "guest_moves_Å": 0.9, "film's_largest_move_Å": 2.9, "lesser_sites_passed": 4}, {"neighbours_at_the_top_Å": "O 1.83, O 1.88, O 1.93, O 2.08, O 2.79", "neighbours_there_Å": "O 1.86, O 1.90, O 1.90, O 2.11, O 2.22", "guest_moves_Å": 2.3, "film's_largest_move_Å": 2.2}, {"neighbours_at_the_top_Å": "O 1.93, O 1.93, O 1.93, O 2.13, O 2.23, O 2.23", "neighbours_there_Å": "O 1.86, O 1.88, O 1.89, O 2.08, O 2.17", "guest_moves_Å": 1.3, "film's_largest_move_Å": 3.4, "lesser_sites_passed": 2}, {"neighbours_at_the_top_Å": "O 1.65, O 2.06, O 2.08, O 2.25", "neighbours_there_Å": "O 1.68, O 1.94, O 1.97, O 2.32", "guest_moves_Å": 6.6, "film's_largest_move_Å": 8.5, "lesser_sites_passed": 20}], "film's_bonds_changed_at_the_end": {"broken": {"Ge–O": 7}, "made": {"Ge–O": 7}}, "lasting_change_in_the_film_eV": 3.89}}}, "doubts": ["Some of these results are doubtful; see the notes after them."], "notes_on_the_results": {"doubts": ["The highest top in cell 1 is the highest point of a pull or a band, as no saddle converged, so it's rough.", "In cell 1 the guest leaves the film damaged, so a lower way probably exists, which may be a collective one.", "In cell 2 the guest leaves the film damaged, so a lower way probably exists, which may be a collective one."]}, "run_times": ["further relaxations at one charge, in r²SCAN at the searches' cutoff, in our DFT code, 2 runs (109 atoms): 4,730 to 7,821 s each on 16 vCPUs (Intel Xeon, Intel Xeon Platinum 8488C).", "a stretch of the search for hops, in r²SCAN at the searches' cutoff, in our DFT code, 5 runs (109 atoms): 7 to 11,429 s each on 16 vCPUs (AMD EPYC, Intel Xeon).", "searches for saddles and their ends with a learned potential, and not DFT, 4 runs (109 atoms): 727 to 1,015 s each on one shared H100.", "a stretch of the search for hops, in r²SCAN at the searches' cutoff, in our DFT code, 6 runs (109 atoms): 1,754 to 4,268 s each on one H100.", "bands that could complete a lower chain, in r²SCAN at the searches' cutoff, in our DFT code, 2 runs (109 atoms): 66 to 102 s each on one H100.", "single points in r²SCAN, with the search for lower states, in our DFT code, 8 runs (108 to 109 atoms): 222 to 1,417 s each on 8 vCPUs (AMD EPYC 9755).", "single points in r²SCAN, then r²SCAN+rVV10, then PBEsol, with the search for lower states, in our DFT code, 4 runs (109 atoms): 231 to 676 s each on 8 vCPUs (AMD EPYC 9755, Intel Xeon).", "single points in HSE06, then DD-PBE0, with the search for lower states, in our DFT code, 4 runs (109 atoms): 34 to 57 s each on one H100.", "relaxations of the film with the guest taken out, in r²SCAN at the searches' cutoff, in our DFT code, 2 runs (108 atoms): 691 to 707 s each on 4 vCPUs (AMD EPYC 9755)."]}